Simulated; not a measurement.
{"formula": "TiCr", "space_group": "P2_1/m", "property": "magnetocrystalline anisotropy and orbital moments", "method": {"name": "r²SCAN with spin–orbit coupling, in the projected form, by second variation, summed by tetrahedra, without the spins' canting", "program": "dft", "known_error": "On 20 ferromagnetic metals in our tests, given their measured structures and orders, it had the measured easy direction for 16 and the anisotropy constant within a factor of two for 10, but another order can reverse its sign. r²SCAN has no unique form for spins that can tilt. On 60 random magnets with small cells, in the DFT code but with smearing, older PAW data and coarser k-meshes, the spin–orbit part in its multicollinear form, which we trust less, differed from the projected form's by a median of 21%, and had the other sign for 6."}, "notes": ["The anisotropy is for 0 K, and includes the dipolar energy. We haven't tested the orbital moments against measurements.", "The remaining notes are on the crystal's structure and ground state.", "r²SCAN puts the magnetic metals Cr, Fe and Co too low in energy beside many of their compounds, so one that has been made can seem unstable, most of all where that element is among its competing phases.", "r²SCAN can give a metal moments that are too large, or that the real one lacks, and can choose the wrong order."], "caution": "Some of these results are doubtful; see the notes after them.", "structure": {"cell": {"a": 5.17, "b": 4.349, "c": 5.383, "beta": 100.73}, "sites": [["Ti", "2e", 0.1165, 0.25, 0.1828], ["Ti", "2e", 0.6626, 0.25, 0.4456], ["Cr", "2e", 0.1496, 0.25, 0.6969], ["Cr", "2e", 0.6092, 0.25, 0.9364]], "relaxed_in": "r²SCAN", "starting_structure": "a calculated one from the Open Quantum Materials Database"}, "values": {"anisotropy_constant_MJ_per_m3": 0.069, "anisotropy_energy_meV_per_magnetic_atom": 0.013, "easy_axis": "[−0.03 0 1]", "hard_axis": "[1 0 0.21]", "direction_is_clear_of_the_k_point_error": true, "orbital_moments_μB": {"spins along [−0.03 0 1]": {"Ti1": -0.007, "Ti2": 0.001, "Cr1": -0.01, "Cr2": -0.012}, "spins along b": {"Ti1": -0.007, "Ti2": 0.002, "Cr1": -0.009, "Cr2": -0.014}}}, "ground_state": {"method": "r²SCAN", "program": "dft", "energy_above_hull_meV_per_atom": 76, "magnetic_order": "antiferromagnetic"}, "notes_on_the_results": {"notes": ["In the calculated order, spins are opposed in all of the Cr1–Cr2 pairs at 2.48 Å and in all of the Cr2–Cr2 pairs at 2.60 Å. An element's sites are numbered as they come in the structure. The real crystal's pattern can be another.", "Spin–orbit coupling is added to the collinear state by second variation. In r²SCAN the spin moments within atomic spheres are Ti1 ±0.64, Ti2 ±0.12, Cr1 ±1.92, Cr2 ±2.49 μB. The magnetic atoms are taken to be those of Cr1 and Cr2.", "The easiest direction is [−0.03 0 1]. Spins along b cost 0.0129 meV per magnetic atom more, and along [1 0 0.21], the hardest, 0.0404. The barrier between the first two is K = 0.069 MJ/m³, to within about 0.001 from the k-points and how they are summed.", "In meV per magnetic atom, the energy along b less that along [−0.03 0 1] is made of +0.0013 from spin–orbit coupling in second variation with smearing, +0.0003 from removing the smearing and +0.0113 from the dipolar fields between the atoms (without a sample's shape). Half the change in each element's spin–orbit energy is Ti +0.0060, Cr −0.0047. That splits what two elements cause together equally between them, and would add up to the first part if second order were exact.", "Orbital moments are means over a site's atoms, projected on orthogonalised (Löwdin) atomic orbitals, in second variation, and positive where parallel to the atom's spin.", "The elements' parts nearly cancel, so second variation may be far off a self-consistent result.", "The dipolar part is summed over the spin density of the run without spin–orbit coupling. It leaves out each atom's field on itself, taking an atom to be all the points that lie nearest to it. With touching spheres as the atoms, it would be +0.0123 meV per magnetic atom, in place of +0.0113.", "In its projected form, r²SCAN sees the spin density only along the direction that is being tested, so a tilt of the spins away from that direction has no exchange field. Symmetry lets the spins cant when they lie along some of these directions. The projected form leaves out the energy of that canting, which can exceed the whole anisotropy, and reverse its sign.", "The finest k-mesh has 1,344 points. The directions' energies are summed on it by tetrahedra, which have no smearing but converge more slowly with the k-mesh. The density, the spin and orbital moments and the elements' shares have a Gaussian smearing of 0.1 eV. The PAW data and the cutoff, of 528 eV, are the defaults of the DFT code."]}, "run_times": {"this_property": ["r²SCAN single point (16 atoms, 168 k-points, spin-polarised): 32 s on 8 vCPUs (Intel Xeon).", "NumPy and SciPy, dipolar sum over the spin density: 5 s on 8 vCPUs (Intel Xeon).", "r²SCAN single point with force-theorem magnetic anisotropy, continued from the converged state (16 atoms, 168 k-points, 1,344-point k-mesh for the non-self-consistent bands, spin-polarised): 8.9 min on 8 vCPUs (Intel Xeon).", "Together these used 76 vCPU-minutes."]}}